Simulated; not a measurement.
{"formula": "Ca2W3O8", "space_group": "Cm", "property": "Seebeck coefficient against doping and temperature", "of": {"carriers": "holes"}, "method": {"name": "Boltzmann equation at a constant relaxation time, on HSE06's bands with spin–orbit coupling, as our own script fitted them to its levels and r²SCAN's", "program": "The DFT code and BoltzTraP2 26.3.1", "known_error": "In our only tests with gaps over 1 eV in r²SCAN, on three oxides and TiCoSb, whose gaps reach 2.2 eV, it fell short of all 14 measured coefficients, typically by a third."}, "notes": ["BoltzTraP2 interpolated the bands from 333 k-points that symmetry leaves distinct, and misses further points near the edges by about 1 meV.", "Each mass is that of one parabolic band with as many holes and the same conductivity or Seebeck coefficient.", "While one sign of carrier conducts, the coefficient depends on how the relaxation time changes with energy, and not on its length. The second set of values has scattering in proportion to the density of states, which in doped crystals missed measurements by more, nearly always falling short, and sometimes had the wrong sign.", "The highest power factor is sought among the dopings of 10¹⁷ to 10²¹ per cm³ that give the coefficient the carriers' own sign, and leave the Fermi level within 0.5 eV of the gap.", "Doping only moves the Fermi level in the static crystal's bands, which is crude at 10²¹ per cm³. Phonon drag and polarons are left out, and whether the crystal can be so doped or so heated isn't calculated.", "The remaining notes are on the crystal's structure and ground state.", "A U works against bonds between atoms of Mo or W, and favours moments in their place. There are such bonds in this crystal, whose energy above the hull may therefore be much too high, unless the competing phases have them too.", "In our tests on oxides, the gap in r²SCAN with a U missed measured ones by 0.5 eV on average, and was about as often too wide as too narrow."], "caution": "Some of these results are doubtful; see the notes after them.", "structure": {"cell": {"a": 11.528, "b": 5.834, "c": 5.065, "beta": 105.64}, "sites": [["Ca", "2a", 0, 0, 0], ["Ca", "2a", 0.4416, 0, 0.3269], ["W", "2a", 0.714, 0, 0.0996], ["W", "4b", 0.2142, 0.2694, 0.6687], ["O", "2a", 0.1162, 0, 0.7185], ["O", "2a", 0.3082, 0, 0.5777], ["O", "2a", 0.5797, 0, 0.7378], ["O", "2a", 0.8195, 0, 0.5308], ["O", "4b", 0.117, 0.2771, 0.2647], ["O", "4b", 0.3333, 0.2698, 0.0352]], "relaxed_in": "r²SCAN+U (U = 3 eV on W)", "starting_structure": "a calculated one from the Open Quantum Materials Database"}, "values": {"net_doping_per_cm3": [1e+18, 1e+19, 1e+20, 1e+21], "seebeck_coefficient_microvolt_per_K": {"300 K": [710, 512, 313, 114], "600 K": [758, 560, 361, 161], "900 K": [784, 586, 387, 186]}, "seebeck_coefficient_with_scattering_by_density_of_states_microvolt_per_K": {"300 K": [698, 500, 301, 101], "600 K": [742, 543, 344, 142], "900 K": [768, 569, 371, 170]}, "seebeck_coefficient_by_axis_microvolt_per_K": {"best conducting": {"300 K": [711, 512, 313, 114], "600 K": [760, 562, 363, 163], "900 K": [786, 588, 390, 189]}, "second": {"300 K": [711, 513, 314, 116], "600 K": [755, 556, 358, 155], "900 K": [777, 578, 380, 178]}, "third": {"300 K": [681, 482, 284, 92], "600 K": [741, 543, 345, 150], "900 K": [779, 581, 383, 187]}}, "conductivity_over_relaxation_time_1e18_per_ohm_m_s": {"300 K": [0.0077, 0.077, 0.77, 7.3], "600 K": [0.0066, 0.066, 0.65, 6.0], "900 K": [0.0053, 0.053, 0.53, 4.9]}, "conductivity_over_relaxation_time_by_axis_1e18_per_ohm_m_s": {"best conducting": {"300 K": [0.017, 0.17, 1.7, 16], "600 K": [0.014, 0.14, 1.4, 13], "900 K": [0.012, 0.12, 1.2, 11]}, "second": {"300 K": [0.0058, 0.058, 0.58, 5.6], "600 K": [0.0049, 0.049, 0.49, 4.5], "900 K": [0.0039, 0.039, 0.38, 3.5]}, "third": {"300 K": [0.00072, 0.0072, 0.07, 0.55], "600 K": [0.00051, 0.0051, 0.05, 0.43], "900 K": [0.00039, 0.0039, 0.038, 0.34]}}, "undoped_seebeck_coefficient_microvolt_per_K": {"900 K": -72}, "undoped_seebeck_coefficient_with_scattering_by_density_of_states_microvolt_per_K": {"900 K": -33}, "undoped_seebeck_coefficient_by_axis_microvolt_per_K": {"best conducting": {"900 K": -211}, "second": {"900 K": 789}, "third": {"900 K": -246}}, "undoped_conductivity_over_relaxation_time_1e18_per_ohm_m_s": {"900 K": 7.2e-05}, "undoped_conductivity_over_relaxation_time_by_axis_1e18_per_ohm_m_s": {"best conducting": {"900 K": 0.00018}, "second": {"900 K": 3e-05}, "third": {"900 K": 6.1e-06}}, "undoped_carriers_of_each_sign_per_cm3": {"900 K": 6400000000000000.0}, "fermi_level_below_the_valence_band_top_eV": {"300 K": [-0.16, -0.1, -0.04, 0.05], "600 K": [-0.36, -0.24, -0.12, 0.02], "900 K": [-0.58, -0.4, -0.22, -0.03]}, "conductivity_mass_in_electron_masses": {"300 K": [3.6, 3.6, 3.7, 3.8], "600 K": [4.3, 4.3, 4.3, 4.7], "900 K": [5.3, 5.3, 5.3, 5.8]}, "seebeck_mass_in_electron_masses": {"300 K": [5.4, 5.3, 5.2, 4.2], "600 K": [3.9, 3.9, 3.8, 3.4], "900 K": [3.2, 3.2, 3.1, 2.8]}, "highest_power_factor_over_relaxation_time_1e10_W_per_m_K2_s": {"300 K": 11, "600 K": 16, "900 K": 17}, "doping_at_that_power_factor_per_cm3": {"300 K": 5e+20, "600 K": 7e+20, "900 K": 9e+20}, "seebeck_coefficient_at_that_power_factor_microvolt_per_K": {"300 K": 176, "600 K": 188, "900 K": 193}, "gap_of_these_bands_eV": 1.96}, "ground_state": {"method": "r²SCAN+U", "program": "dft", "energy_above_hull_meV_per_atom": 170, "magnetic_order": "none"}, "notes_on_the_results": {"notes": ["The bands are r²SCAN's, corrected by a fit to HSE06's own levels at 42 k-points. Near the edges the fit misses a point that is left out of it by about 4 meV, on average.", "The bands have a gap of 1.96 eV, against a gap of 1.18 eV in r²SCAN with spin–orbit coupling.", "Within 0.3 eV of their top, the valence bands have maxima at the zone-boundary point k = (1, 0, 0) (one valley). Here k is in the reciprocal axes of the conventional cell. Valleys with a barrier of under 15 meV between them count as one.", "The undoped values hang on the gap, and the coefficient above all on the assumption that electrons and holes have the same relaxation time. At 900 K they hold only for a perfect crystal, since a real one's defects can outnumber so few carriers. At 900 K the coefficient can be tens of μV/K off, since the sums count no state over 18 kT from the Fermi level. At 300 and 600 K the gap is too wide for the sums to give them.", "The values without an axis are for grains of all orientations side by side. In so low a symmetry the axes are the conductivity's principal ones, which are found anew at each doping and temperature. It can conduct under 5% as well along the third as it does at best, so the coefficient there is of little use.", "The remaining notes are on the crystal's structure and ground state.", "The lowest calculated mixture of competing phases rests on the fitted energy of W, with which that metal's compounds are usually off by 0.1 eV for each of its atoms, and seldom by over 0.3. Alloys and other metal-rich compounds of W are left out in r²SCAN+U, and one of them might lower the mixture."]}, "run_times": {"this_property": ["r²SCAN single point, 2 runs (13 atoms): 11 s (60 k-points) and 22 s (256 k-points) on 4 vCPUs (AMD EPYC).", "r²SCAN single point with band energies (13 atoms, 60 k-points, bands at 118 k-points): 13 s on 16 vCPUs (AMD EPYC).", "r²SCAN single point with band energies (13 atoms, 60 k-points, bands at 84 k-points): 24 s on 4 vCPUs (AMD EPYC).", "r²SCAN+SOC single point with band energies, 5 runs (13 atoms, 60 k-points): from 21 s (bands at 78 k-points) to 88 s (bands at 100 k-points) on 16 vCPUs, summing to 4.1 min.", "Gaussian-process model of a hybrid's correction to the bands, 3 runs: 2 to 3 s each on 4 vCPUs, summing to 7 s.", "HSE06+SOC single point with band energies, 2 runs (13 atoms, 30 k-points, light settings): 2.3 min (bands at 18 k-points) and 2.8 min (bands at 12 k-points) on 16 vCPUs (Intel Xeon).", "BoltzTraP2, band interpolation and Boltzmann transport (13 atoms, 12 bands, 333 irreducible k-points): 6 s on 4 vCPUs (Intel Xeon).", "BoltzTraP2, band interpolation and search for valleys (13 atoms, 12 bands, 333 irreducible k-points): 3 s on 4 vCPUs (Intel Xeon).", "Together these used 2.6 vCPU-hours."]}}